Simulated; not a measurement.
{"formula": "Ba6In5N", "space_group": "R-3c", "property": "magnetic moments under pressure", "method": {"name": "r²SCAN, from cells of slightly less and more volume with the shape and atoms relaxed, at 0 K", "program": "dft", "known_error": "In our tests of r²SCAN on three strongly magnetic metals, the net moment's fall with pressure was within 12% of the measured one in two of them, but three times too small in YFe₂, and in 29 crystals whose d ln m/d ln V was 1 or more, another meta-GGA found no magnetic order in half, and typically differed by a factor of two in the rest."}, "caution": "The crystal's structure or ground state is in some doubt; see the notes after the results.", "values": {"log_moment_slope_with_log_volume": 5.92, "hydrostatic_bulk_modulus_GPa": 28.1}, "structure": {"cell": {"a": 8.276, "c": 44.361}, "sites": [["Ba", "36f", 0.0178, 0.4505, 0.2016], ["In", "12c", 0, 0, 0.1937], ["In", "18e", 0.7858, 0, 0.25], ["N", "6b", 0, 0, 0]], "relaxed_in": "r²SCAN", "starting_structure": "a measured one from the Crystallography Open Database"}, "ground_state": {"method": "r²SCAN", "program": "dft", "energy_above_hull_meV_per_atom": 0, "magnetic_order": "ferromagnetic", "kind_of_order_is_decided_in_this_method": false}, "notes_on_the_results": {"notes": ["With 2% less and more volume (steps of 0.02 in ln V), and the shape and atoms relaxed, in the same magnetic order, the pressure changes by +0.59 and −0.54 GPa, which is a bulk modulus of 28.1 GPa. Each 1% of volume changes a by 0.35% and c by 0.29%.", "The integral of the spin density's size, which is 0.12 μB per atom, changes by −10.90% when squeezed and by +12.77% when stretched, so d ln m/d ln V is 5.92. The net moment changes by −0.129 and +0.153 μB per formula unit.", "The remaining notes are on the crystal's structure and ground state.", "The magnetic order is undecided, since no order with opposed spins was tried. DFT often gives a metal weak moments that the real one lacks, so this one's may not be real."]}, "run_times": {"this_property": ["r²SCAN relaxation in a fixed cell, 7 runs (24 atoms, 108 k-points, spin-polarised): from 73 s (2 steps) to 2.4 min (3 steps) on 16 vCPUs, summing to 12 min."]}}